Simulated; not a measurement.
{"formula": "LaPdIrO6", "space_group": "P-31c", "property": "lattice thermal conductivity", "of": {"temperature_K": 600}, "method": {"name": "the phonons' Boltzmann equation with three-phonon, four-phonon and isotope scattering but none by spins, and wave-like tunnelling between branches, on forces from r²SCAN", "program": "The DFT code, phono3py 4.13 and FourPhonon 1.3, with our own scripts for the force constants", "known_error": "Our test against measurement left out runs that failed such a check."}, "notes": ["The crystal is taken as perfectly ordered, and any mixing of its elements on one kind of site, as in a solid solution, would usually lower the conductivity, and greatly if their masses differ widely.", "The forces are those of the antiferromagnetic state that was calculated, at 0 K. Heat that the spins carry is left out, and so is their scattering of phonons. That scattering would lower the lattice's part, above all where the spins are disordered. In our test at 300 K, MnF₂, MnO and MnTe, and NiO and Fe₂O₃ with a U, came out at 0.7 to 1.4 times their measured conductivities, but Cr₂O₃ at 3.4 times.", "Wavevectors q are in the reciprocal axes of the conventional cell.", "The values leave out spin–orbit coupling.", "The remaining notes are on the crystal's structure and ground state.", "The ground state's two gaps alone don't show whether spin–orbit coupling has inverted the bands.", "With spin–orbit coupling a gap in r²SCAN is usually too narrow, unless the bands are inverted, so it needn't be nearer the real one than the gap without.", "The magnetic orders were compared without spin–orbit coupling, which is strong on Ir, and can change which is lowest.", "r²SCAN can choose the wrong magnetic order, or give one to a crystal that really has none."], "caution": "Some of these results are doubtful; see the notes after them.", "structure": {"cell": {"a": 5.227, "c": 10.296}, "sites": [["La", "2b", 0, 0, 0], ["Pd", "2c", "1/3", "2/3", 0.25], ["Ir", "2d", "2/3", "1/3", 0.25], ["O", "12i", 0.006, 0.3711, 0.6451]], "relaxed_in": "r²SCAN", "starting_structure": "a calculated one from the Alexandria database"}, "values": {"conductivity_W_per_m_K": null}, "ground_state": {"method": "r²SCAN", "program": "dft", "energy_above_hull_meV_per_atom": 19, "magnetic_order": "antiferromagnetic"}, "notes_on_the_results": {"notes": ["The conductivity isn't settled, since the fitted force constants miss the cubic forces by 26.7%, where the limit is 25%. That is a failure of the fit, which in a magnet or a metal can come of the electrons changing their state as the atoms move.", "The solution itself came to 2.36 W/(m K), as a mean over directions. That and the figures below may be far off, and count as no values. The force constants were fitted to the forces in 78 randomly displaced supercells, with Born charges found by perturbation theory with PBEsol+U, on the crystal as relaxed in that, with a U of 2.5 eV on Ir.", "By direction, the solution came to 2.64 W/(m K) in the plane of a and b, and 1.80 along c.", "The heat capacity is 2.85 MJ/(m³ K). In displacements as large as classical thermal motion's, the cubic forces are 22% of the harmonic ones. The strongest bonds set that figure, which says little of a loosely held atom. Over all the modes, most of which carry little heat, the phonons' widths are on average 3.7% of their frequencies. Four-phonon collisions make 10% of the scattering of those that carry the heat.", "Half of the heat is carried by phonons below 58 cm⁻¹, and nine tenths below 233, in a spectrum that reaches 692 and whose widest gap runs from 344 to 414. Half is carried by free paths of over 7.2 nm, in modes that hold 1.7% of the heat capacity. Half is carried by phonons that are faster than 2.3 km/s, and half by those that live longer than 3.2 ps. These medians follow whichever modes still carry the heat, so more scattering can raise them.", "By frequency, in steps of 50 cm⁻¹ from zero, the shares of the heat are 38, 37, 7, 6, 5, 3 and 2%, with 3% above 350. By branch, counted from the lowest at each wavevector, the first 6 carry 16, 18, 22, 7, 7 and 3%, and the other 48 together 26%.", "These are the 8 modes with the largest shares of the heat on this mesh of 405 wavevectors, each with its number of equivalent wavevectors, its frequency, speed and lifetime, and their joint share: branch 3 at q = (1/9, 0, 0), ×6, 46 cm⁻¹, 5.4 km/s, 11 ps, 8.5%; branch 3 at q = (1/9, 0, 1/5), ×12, 54 cm⁻¹, 4.8 km/s, 5.5 ps, 5.0%; branch 1 at q = (1/9, 0, 1/5), ×12, 25 cm⁻¹, 2.5 km/s, 16 ps, 4.0%; branch 2 at q = (1/9, 0, 1/5), ×12, 26 cm⁻¹, 2.7 km/s, 10 ps, 3.1%; branch 3 at q = (0, 0, 1/5), ×2, 31 cm⁻¹, 4.6 km/s, 16 ps, 2.4%; branch 2 at q = (1/9, 0, 0), ×6, 25 cm⁻¹, 3.0 km/s, 10 ps, 2.3%; branch 5 at q = (1/9, 0, 2/5), ×12, 70 cm⁻¹, 3.6 km/s, 3.8 ps, 1.7%; branch 2 at q = (1/9, 1/9, 0), ×6, 36 cm⁻¹, 2.6 km/s, 12 ps, 1.5%. The modes nearest Γ also stand for the longer waves that the mesh misses, so their shares, and those of the lowest frequencies, depend on the mesh.", "It would be 9% higher without four-phonon scattering, the same with one isotope of each element, and the same by relaxation times, which treat every collision as resisting the flow. Tunnelling between modes gives 19% of it, or 0.45 W/(m K), which is left out of the shares of the heat above. Our own correction for the longest sound waves, which phono3py's mesh samples poorly, gives 9% of the conductivity. In grains of 100 nm, whose walls scatter every phonon, it is 2.09 W/(m K), or 89% as much. That includes 0.45 W/(m K) of tunnelling, which was calculated again with the walls' scattering added to the modes' widths. Of the heat in those grains, tunnelling aside, half is carried below 66 cm⁻¹ and nine tenths below 244, and the lowest three branches carry 51%. With tunnelling, the conductivity within such a grain is 2.34 W/(m K) along a, 2.34 along b and 1.59 along c. Tunnelling isn't calculated again for the mean values without four-phonon scattering and with one isotope of each element, but is held at 0.45 W/(m K).", "By the fitted force constants, the lowest optical mode at Γ is 67 cm⁻¹, moving the atoms mostly perpendicular to c, with 49% of its kinetic energy on Ir, 28% on Pd and 24% on O; and the lowest mode of the waves that double the cell, at M, is 23 cm⁻¹, moving the atoms mostly perpendicular to c, with 42% of its kinetic energy on La, 30% on Ir, 16% on O and 12% on Pd. Under 40 cm⁻¹ the fit can be off by tens of cm⁻¹, and can hide a weak instability. A mode can be low because its atoms are heavy, so these shares needn't show which atom is held most loosely.", "In its harmonic spectrum, by frozen waves, a mode at Γ or on the zone's boundary is too soft, beside the calculation's noise, to be sure of its frequency or that it's real.", "The remaining notes are on the crystal's structure and ground state.", "Without a U, the gap in r²SCAN of a compound with moments on an open d shell can be several times too narrow."]}, "run_times": {"this_property": ["Drawing of randomly displaced supercells: 2 s on 4 vCPUs (AMD EPYC).", "r²SCAN single point, 82 runs (spin-polarised): from 59 s (54 atoms, 30 k-points) to 5.1 min (90 atoms, 36 k-points) on 16 vCPUs (AMD EPYC), summing to 3.5 h.", "PBEsol+U single point, 10 runs (18 atoms, spin-polarised): from 8 s (32 k-points, light settings) to 29 s (196 k-points) on 4 vCPUs (AMD EPYC), summing to 2.8 min.", "PBEsol+U search for the lowest filling of the orbitals, 2 runs (18 atoms, 12 k-points, spin-polarised, light settings): 8 to 67 s each on 4 vCPUs (AMD EPYC).", "PBEsol+U relaxation (18 atoms, 75 k-points, spin-polarised, 5 steps): 17 s on 16 vCPUs (AMD EPYC).", "PBEsol+U single point with band energies (18 atoms, 196 k-points, bands at 73 k-points, spin-polarised): 25 s on 16 vCPUs (AMD EPYC).", "PBEsol+U single point with band energies, 2 runs (18 atoms, 196 k-points, spin-polarised): 31 s (bands at 6 k-points) and 35 s (bands at 10 k-points) on 4 vCPUs (AMD EPYC).", "PBEsol+U DFPT permittivity and Born charges with their ground state (18 atoms, 196 k-points, further k-points of its own for the field's response, spin-polarised): 83 s on 16 vCPUs (AMD EPYC).", "phono3py and FourPhonon, phonon Boltzmann transport with three-phonon scattering and randomly sampled four-phonon processes, after a fit of force constants to given forces (18 atoms, 405 three-phonon q-points): 4.3 min on 16 vCPUs (AMD EPYC).", "Together these used 57 vCPU-hours."]}}